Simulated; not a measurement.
{"formula": "Pd4Si", "space_group": "Cmmm", "property": "Bader charges", "method": {"name": "r²SCAN, with Bader's analysis of the density", "program": "our DFT code", "known_error": "In our tests on over 100 crystals, our DFT code's and VASP's mean charges of an element differed by 0.01 e in the median, and by about 0.3 e at most, in perchlorates, where our DFT code's match a calculation with all the electrons."}, "notes": ["A Bader charge is not an oxidation state: in a salt it's usually smaller, and in an alloy it also counts how the atoms share the space.", "Our own script averages the atoms' charges, and gives any maximum of the density on a bond between two like atoms of a non-metal or metalloid to those atoms.", "Electrons between the atoms, as in an electride, count as an atom's unless the density has a maximum there."], "structure": {"cell": {"a": 3.986, "b": 9.819, "c": 3.871}, "sites": [["Pd", "4i", 0, 0.3569, 0], ["Pd", "4j", 0, 0.1452, 0.5], ["Si", "2a", 0, 0, 0]], "relaxed_in": "r²SCAN", "starting_structure": "a calculated one from the Alexandria database"}, "values": {"mean_charges_e": {"Pd": -0.28, "Si": 1.11}, "mean_basin_volumes_Å3": {"Pd": 16.6, "Si": 9.4}}, "ground_state": {"method": "r²SCAN", "program": "our DFT code", "energy_above_hull_meV_per_atom": 20, "magnetic_order": "none"}, "run_times": {"this_property": ["Our DFT code, r²SCAN single point with Bader charges (5 atoms, 1,200 k-points): 14 s on 4 vCPUs (AMD EPYC)."]}}